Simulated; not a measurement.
{"formula": "La2Sc2Sn2O", "space_group": "I4/mmm", "property": "electric field gradients and quadrupole couplings", "method": {"name": "r²SCAN", "program": "dft", "known_error": "In our tests on 74 crystals, none a known magnet or with a U, 83 quadrupole couplings lay typically 10% from the measured ones, but small ones can be far off, and in four salts with nearly degenerate d orbitals Fe's Mössbauer splittings were mostly 1.6 to 3 times too large."}, "notes": ["The gradients are for atoms at rest. Vzz is the tensor's principal value of largest size. A coupling is the size of eQVzz/h, for the isotope's tabulated quadrupole moment Q (Stone, IAEA, INDC(NDS)-0833, 2021).", "Spin–orbit coupling is left out, which can move the gradients at and beside Sn. In our tests it moved some heavy elements' by next to nothing, and Bi's in Bi₂Se₃ by over half.", "The gradients are those of the magnetic state, whose order, uneven filling of the orbitals or slight distortion can give a site a gradient or an asymmetry that the structure's symmetry forbids. Where it makes a site's atoms differ, the largest is given. An NQR line leaves out the hyperfine field of that order, which would split it.", "The remaining notes are on the crystal's structure and ground state.", "r²SCAN can give a metal moments that are too large, or that the real one lacks, and can choose the wrong order."], "caution": "Some of these results are doubtful; see the notes after them.", "values": {"sites": {"La": {"Vzz_1e21_V_per_m2": 4.73, "asymmetry": 0.0, "isotope": "139La", "quadrupole_coupling_size_MHz": 23.5, "highest_NQR_line_MHz": 5.04}, "Sc": {"Vzz_1e21_V_per_m2": -1.46, "asymmetry": 0.43, "Vzz_axis": "at right angles to c (towards a neighbouring O)", "isotope": "45Sc", "quadrupole_coupling_size_MHz": 7.75, "highest_NQR_line_MHz": 1.63}, "Sn": {"Vzz_1e21_V_per_m2": 0.78, "asymmetry": 0.0}, "O": {"Vzz_1e21_V_per_m2": 0.84, "asymmetry": 0.0, "isotope": "17O", "quadrupole_coupling_size_MHz": 0.521, "highest_NQR_line_MHz": 0.156}}}, "structure": {"cell": {"a": 4.473, "c": 17.102}, "sites": [["La", "4e", 0, 0, 0.1729], ["Sc", "4c", 0, 0.5, 0], ["Sn", "4e", 0, 0, 0.3767], ["O", "2a", 0, 0, 0]], "relaxed_in": "r²SCAN", "starting_structure": "a calculated one from the Alexandria database"}, "ground_state": {"method": "r²SCAN", "program": "dft", "energy_above_hull_meV_per_atom": 0, "magnetic_order": "ferromagnetic"}, "notes_on_the_results": {"notes": ["At La, Sn and O, a coarser mesh of k-points may change the gradient by up to a quarter, or by 0.04 × 10²¹ V/m² where it is small."]}, "run_times": {"this_property": ["r²SCAN single point with electric field gradients, 2 runs (7 atoms, spin-polarised): 32 s (1,125 k-points) and 50 s (2,352 k-points) on 16 vCPUs (AMD EPYC)."]}}